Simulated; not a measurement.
{"material": "amorphous Al₂O₃", "defect": "I in place of O", "method": "These results are calculated by density functional theory, in the hybrid HSE06 unless a key names another functional. The film is modelled by 6 periodic cells, with no surface, which were chosen from 8 for a low energy and a wide gap. First the learned potential PET-MAD-S 1.6 quenched them from the melt at about 60 K/ps, with springs to keep hot anions from pairing. r²SCAN then aged each by keeping whichever of over 100 local disturbances lowered it, and r²SCAN+rVV10 relaxed it to zero stress. Plain r²SCAN then relaxed its atoms once more. Each site is a random O atom of a cell. The film only relaxes about the defect, and isn't melted or annealed with it, so an impurity that was there during growth may be bonded otherwise. Our plane-wave PAW DFT code relaxed each charge at fixed volume and spin, first in r²SCAN (500 eV) from distorted starts and from the neighbouring charges' structures, and then in HSE06 (450 eV) from the best of those, at the k-point (¼, ¼, ¼), with Γ too for the band edges. Spin–orbit coupling and zero-point motion are left out. Charged cells have Kumagai and Oba's correction, and vertical levels that of Gake et al., both in our own code, with the film's dielectric constants from perturbation theory in r²SCAN, at Γ in one to three of its cells. A carrier that is trapped away from the defect gets a point charge of its own, even in a neutral cell. Where such a neutral has one pair and no spin, the defect's point charge is shifted by the dipole of the ions' moves. With a distant carrier the correction is rough, and can be off by more than the error stated below.", "known_error": "In our tests, mostly on vacancies, H and main-group guests in oxides and nitrides, a site's thermodynamic level in HSE06 moved by 0.05 eV in VASP at the same structures (root mean square), by 0.2 in a cell four times as large, and by 0.2 with 60% more starts, which moved a mean of six sites by 0.1. Most hardly moved, and a few by 1 eV or more. Those starts moved HSE06's vertical levels by 0.4 eV, and formation energies in both HSE06 and r²SCAN by 0.2, apart from two sites in Si₃N₄. Where we compared them, HSE06's gaps of such cells lay from about 1.5 eV under measured ones (SiO₂ and AlN) to about 1 over (Nb₂O₅), so whether a level near an edge is in a real film's gap isn't settled.", "check_against_measurements": "In HSE06, eleven vertical levels in amorphous oxides were 0.9 eV from measured absorption, photoemission and detrapping energies (root mean square), which misses our bar of 0.6, though an absorption also has the attraction that these leave out. The error in a change was 1.2 eV, against 2.1 for predicting none. HSE06's thermodynamic levels in two silicate glasses failed against redox potentials in melts: under 80% of pairs were in order, and changes were worse than predicting none. A melt compensates each charge and these cells don't, and the errors follow the defect's charge, by about 1 eV for each unit.", "definitions": "A level is the Fermi level at which two relaxed charges are equal in energy, whatever barrier lies between them. A vertical level keeps the atoms of its first charge, and has no attraction between electron and hole. Each method's edges are its own highest filled and lowest empty levels of the same cell with nothing added. They can be tail states, and they and the film's own traps can lie on the miscoordinated atoms that a fast quench leaves. U is the level at which a charge gains an electron less that at which it loses one. It is given only at sites where every carrier is on or beside the defect, so its mean needn't be the difference of the mean levels. A carrier counts as spread if under about half of it lies in a sphere of 15 atoms' volume. So small a cell can't hold a shallow, hydrogen-like state. A state with no unpaired electron is spin-restricted. Each method has its own state of each charge, which is the lowest that it found before any correction, except that one with a spread carrier has to be 0.7 eV lower to count, and one with a carrier trapped elsewhere 0.5 eV. Charges that weren't tried can be lower, as the film itself can trap further carriers. A bond is any contact within 0.45 Å of the covalent radii's sum that no third atom bridges at over 80°. But two cations, or two anions, that have two N or O neighbours in common count as bonded only if they share a filled orbital near the gap. Formation energies have the Fermi level at the method's own valence edge, and exchange atoms with solid I₂ and O₂ molecules. They leave out what the glass itself gained, where undoing the defect shows a gain. An atom's spin or share is that in its Voronoi cell. Where a state lists contacts between the film's cations, two that have an N or O neighbour in common appear only if they share a filled orbital near the gap. A real bond can be missing from that list.", "charges_tried": ["+1", "0", "−1"], "site": "3 of 6", "place_angstrom": [3.35, 7.56, -0.3], "bonds_of_the_O_that_was_there_in_r2scan": "Al at 1.81, Al at 1.82, Al at 1.83 Å", "the_host_cells_atoms_by_number_of_bonds_in_r2scan": {"Al": {"4": 24, "5": 19, "6": 1}, "O": {"2": 4, "3": 59, "4": 3}}, "structure_before_relaxing_made_from_the_r2scan_host": {"lattice_angstrom": [[10.36, -0.039, 0.271], [-0.034, 10.699, -0.003], [0.277, 0.0, 10.578]], "positions_angstrom": {"Al1": [6.64, 3.49, 2.89], "Al2": [4.87, 0.6, 7.61], "Al3": [2.27, 4.06, 1.76], "Al4": [3.29, 3.56, 9.6], "Al5": [0.26, 8.84, 6.88], "Al6": [3.86, 2.22, 3.16], "Al7": [3.17, 7.87, 3.93], "Al8": [5.97, -0.2, 2.23], "Al9": [10.06, 8.43, 10.14], "Al10": [8.07, 2.17, 9.55], "Al11": [4.71, -0.04, 4.65], "Al12": [8.14, 10.13, 8.16], "Al13": [0.46, 6.26, 5.13], "Al14": [3.46, 5.35, 4.43], "Al15": [5.37, 5.02, 0.51], "Al16": [1.55, 4.8, 7.58], "Al17": [7.13, 4.72, 5.48], "Al18": [10.1, 0.79, 10.67], "Al19": [1.89, 7.46, 0.78], "Al20": [8.29, 7.27, 4.02], "Al21": [7.85, 9.95, 4.78], "Al22": [5.95, 6.98, 3.01], "Al23": [2.87, 0.37, 9.79], "Al24": [0.23, 5.87, 2.11], "Al25": [1.54, 1.74, 7.71], "Al26": [4.91, 2.13, 0.48], "Al27": [2.73, 7.64, 8.69], "Al28": [7.89, 6.03, 0.9], "Al29": [6.01, 8.45, 6.64], "Al30": [8.56, 1.35, 2.71], "Al31": [9.77, 3.57, 4.16], "Al32": [2.48, 9.98, 6.29], "Al33": [5.62, 10.11, 9.77], "Al34": [0.95, 1.42, 2.79], "Al35": [4.57, 7.96, 0.97], "Al36": [2.71, 10.08, 2.18], "Al37": [9.54, 3.67, 7.27], "Al38": [4.51, 5.61, 7.4], "Al39": [10.14, 9.27, 2.44], "Al40": [4.81, 3.06, 5.75], "Al41": [7.15, 7.49, 9.43], "Al42": [9.93, 0.85, 5.75], "Al43": [10.46, 4.06, 10.46], "Al44": [6.22, 3.58, 8.28], "O45": [9.73, 6.1, 3.99], "O46": [8.01, 3.18, 8.09], "O47": [0.76, 10.31, 5.93], "O48": [9.71, 9.16, 8.56], "O49": [5.12, 10.07, 6.33], "O50": [7.03, 6.0, 4.34], "O51": [5.39, 2.39, 2.24], "O52": [5.5, 8.72, 2.36], "O53": [8.98, 8.91, 3.73], "O54": [2.1, 6.56, 4.51], "O55": [1.24, 0.91, 9.28], "O56": [1.8, 3.81, 10.6], "O57": [6.08, 3.57, 4.6], "O58": [1.96, 5.85, 1.54], "O59": [8.75, 4.0, 5.64], "O60": [3.99, 3.88, 0.65], "O61": [2.33, 10.07, 0.54], "O62": [8.89, 0.64, 4.27], "O63": [9.52, 5.29, 1.0], "O64": [4.83, 7.33, 7.3], "O65": [8.72, 0.54, 9.47], "O66": [9.81, 9.76, 0.74], "O67": [3.24, 9.4, 4.8], "O68": [7.5, 0.5, 1.72], "O69": [6.82, 5.84, 10.0], "O70": [4.52, 6.76, 4.11], "O71": [0.61, 4.18, 2.72], "O72": [6.48, 0.24, 8.48], "O73": [6.27, 4.9, 6.99], "O74": [6.35, -0.06, 4.04], "O75": [3.4, 4.04, 3.31], "O76": [10.36, 2.04, 7.15], "O77": [5.26, 6.37, 12.15], "O78": [8.5, 10.51, 6.46], "O79": [2.94, 0.8, 7.09], "O80": [3.82, 1.87, 9.85], "O81": [7.62, 7.09, 2.31], "O82": [2.41, 2.12, 2.14], "O83": [4.13, 1.72, 4.85], "O84": [1.13, 10.33, 2.92], "O85": [2.72, 6.01, 7.96], "O86": [10.08, 7.45, 6.29], "O87": [6.79, 4.61, 1.56], "O88": [3.88, 4.59, 5.97], "O89": [6.04, 8.53, 10.32], "O90": [5.19, 0.34, 0.63], "O91": [4.09, 0.24, 2.92], "O92": [7.08, 8.35, 5.21], "O93": [0.41, 2.14, 4.32], "O94": [2.04, 8.68, 7.39], "O95": [2.98, 8.29, 2.2], "O96": [10.09, 1.34, 1.84], "O97": [8.33, 3.04, 3.17], "O98": [6.45, 2.78, 9.97], "O99": [4.09, 10.17, 8.88], "O100": [7.21, 8.49, 7.98], "O101": [10.36, 4.52, 8.72], "O102": [8.67, 7.4, 10.3], "O103": [0.7, 4.76, 6.04], "O104": [5.34, 2.32, 7.24], "O105": [2.33, 3.29, 8.04], "O106": [1.25, 7.65, 9.76], "O107": [4.68, 4.48, 8.83], "O108": [9.48, 2.62, 10.47], "O109": [10.73, 7.66, 2.03], "I110": [3.35, 7.56, -0.3]}}, "gap_in_hse06_ev": 5.53, "gap_in_r2scan_ev": 4.41, "levels": [{"charges": "+1/0", "above_valence_edge_in_hse06_ev": 4.9, "below_conduction_edge_in_hse06_ev": 0.62, "above_valence_edge_in_r2scan_ev": 3.96, "notes_on_hse06": ["Here a carrier lies mainly on the film's atoms beyond the defect's first neighbours at charge 0, in a trap that the film has anyway or that the defect made."]}, {"charges": "0/−1", "above_valence_edge_in_hse06_ev": null, "below_conduction_edge_in_hse06_ev": null, "notes_on_hse06": ["Here there is no value, as our model of point charges can't reliably place the carriers of charge −1."]}, {"charges": "+1/−1", "above_valence_edge_in_hse06_ev": null, "below_conduction_edge_in_hse06_ev": null, "notes_on_hse06": ["Here there is no value, as our model of point charges can't reliably place the carriers of charge −1."]}], "states_in_hse06": [{"charge": "+1", "unpaired_electrons": 0, "lowest_of_the_charges_tried_at_fermi_levels": "unknown, as one charge has no reliable energy", "formation_energy_in_r2scan_ev": 4.86, "correction_included_in_hse06_ev": 0.5, "bonds_of_the_added_I": "Al at 2.52, Al at 2.65, Al at 2.72 Å", "unpaired_electrons_tried_in_either_method": [0], "starts": {"HSE06": 2, "r²SCAN": 9}, "largest_force_ev_per_angstrom": 0.021, "relaxed_positions_of_atoms_that_moved_over_0.15_angstrom": {"Al1": [6.79, 3.17, 2.74], "Al2": [4.83, 0.41, 7.6], "Al3": [2.34, 4.19, 1.6], "Al5": [-0.29, 8.99, 6.53], "Al6": [3.8, 2.36, 3.21], "Al7": [3.35, 7.91, 3.94], "Al8": [5.95, 0.13, 2.41], "Al10": [7.95, 2.08, 9.68], "Al13": [0.58, 6.34, 5.01], "Al15": [5.44, 5.07, 0.73], "Al16": [1.51, 4.49, 7.18], "Al17": [7.23, 4.5, 5.36], "Al19": [1.9, 7.71, 0.85], "Al20": [8.57, 7.25, 4.24], "Al22": [6.24, 7.09, 3.39], "Al24": [0.3, 5.85, 1.98], "Al25": [1.5, 1.54, 7.72], "Al26": [4.75, 2.18, 0.51], "Al27": [2.02, 7.37, 8.29], "Al29": [6.02, 8.31, 6.56], "Al30": [8.75, 1.63, 2.94], "Al31": [10.05, 3.87, 4.28], "Al32": [2.26, 9.83, 6.19], "Al34": [1.03, 1.55, 2.68], "Al35": [4.97, 8.14, 1.36], "Al37": [9.32, 3.4, 7.38], "Al38": [4.52, 5.41, 7.16], "Al40": [4.96, 3.03, 5.73], "Al42": [10.04, 0.96, 5.62], "Al43": [10.46, 4.08, 10.31], "Al44": [6.08, 3.33, 8.23], "O45": [9.88, 5.91, 3.91], "O46": [7.86, 2.93, 8.14], "O47": [0.66, 10.31, 5.71], "O50": [7.24, 6.02, 4.6], "O51": [5.2, 2.5, 2.2], "O52": [5.79, 8.94, 2.64], "O54": [2.19, 6.69, 4.43], "O56": [1.79, 3.9, 10.45], "O57": [6.17, 3.41, 4.45], "O58": [2.01, 5.99, 1.41], "O59": [8.84, 3.92, 5.78], "O60": [3.98, 4.02, 0.54], "O61": [2.31, 9.81, 0.53], "O62": [8.81, 0.74, 4.41], "O64": [4.93, 7.04, 6.89], "O65": [8.61, 0.44, 9.63], "O68": [7.31, 1.34, 2.07], "O71": [0.75, 4.14, 2.53], "O73": [6.16, 4.45, 6.77], "O74": [6.34, 0.15, 4.2], "O75": [3.36, 4.14, 3.18], "O77": [5.56, 6.5, 12.36], "O78": [8.57, 10.14, 6.49], "O79": [2.83, 0.51, 7.12], "O80": [3.67, 1.84, 9.95], "O81": [7.82, 7.01, 2.5], "O82": [2.51, 2.1, 2.01], "O85": [2.45, 5.86, 7.58], "O86": [9.78, 7.48, 5.86], "O87": [6.88, 4.49, 1.58], "O88": [3.82, 4.46, 5.81], "O89": [6.28, 8.7, 10.56], "O92": [7.0, 8.36, 5.06], "O94": [1.58, 8.46, 7.04], "O95": [3.24, 8.36, 2.2], "O97": [8.54, 3.31, 3.32], "O98": [6.32, 2.7, 9.97], "O100": [7.09, 8.38, 8.03], "O101": [10.34, 4.41, 8.47], "O103": [0.87, 4.69, 5.56], "O104": [5.24, 2.09, 7.21], "O105": [2.27, 3.1, 7.92], "O107": [4.56, 4.31, 8.58], "I110": [3.81, 7.14, -0.89]}}, {"charge": "0", "unpaired_electrons": 1, "carriers": "some trapped elsewhere in the film", "lowest_of_the_charges_tried_at_fermi_levels": "unknown, as one charge has no reliable energy", "formation_energy_in_r2scan_ev": 8.83, "correction_included_in_hse06_ev": 0.05, "bonds_of_the_added_I": "Al at 2.58, Al at 2.68, Al at 2.87 Å", "atoms_with_most_spin": [{"atom": "Al27", "spin": 0.38, "from_the_added_atom_angstrom": 2.9, "bonds": "O at 1.73, O at 1.76, O at 1.79, I at 2.87 Å"}, {"atom": "Al13", "spin": 0.13, "from_the_added_atom_angstrom": 5.8, "bonds": "O at 1.77, O at 1.78, O at 1.79, O at 1.83 Å"}], "other_minima": [{"uncorrected_energy_over_this_in_hse06_ev": 0.09, "unpaired_electrons": 1}, {"uncorrected_energy_over_this_in_hse06_ev": 0.41, "unpaired_electrons": 1}], "unpaired_electrons_tried_in_either_method": [1], "starts": {"HSE06": 4, "r²SCAN": 11}, "largest_force_ev_per_angstrom": 0.029, "relaxed_positions_of_atoms_that_moved_over_0.15_angstrom": {"Al1": [6.8, 3.18, 2.73], "Al2": [4.85, 0.41, 7.59], "Al3": [2.34, 4.18, 1.61], "Al5": [-0.26, 8.99, 6.53], "Al6": [3.81, 2.37, 3.22], "Al8": [5.95, 0.13, 2.4], "Al10": [7.96, 2.07, 9.71], "Al15": [5.43, 5.1, 0.71], "Al16": [1.5, 4.53, 7.21], "Al17": [7.24, 4.52, 5.36], "Al19": [1.89, 7.66, 0.82], "Al20": [8.59, 7.26, 4.24], "Al22": [6.24, 7.11, 3.39], "Al25": [1.52, 1.56, 7.72], "Al26": [4.76, 2.19, 0.51], "Al27": [1.63, 7.16, 8.13], "Al29": [6.04, 8.31, 6.55], "Al30": [8.76, 1.65, 2.94], "Al31": [10.07, 3.88, 4.3], "Al32": [2.28, 9.84, 6.2], "Al34": [1.04, 1.54, 2.7], "Al35": [4.96, 8.11, 1.32], "Al37": [9.34, 3.39, 7.38], "Al38": [4.5, 5.41, 7.21], "Al40": [4.99, 3.04, 5.73], "Al42": [10.03, 0.95, 5.63], "Al44": [6.1, 3.32, 8.24], "O45": [9.91, 5.9, 3.97], "O46": [7.88, 2.91, 8.16], "O47": [0.68, 10.32, 5.7], "O49": [5.13, 9.92, 6.33], "O50": [7.25, 6.04, 4.61], "O51": [5.21, 2.5, 2.21], "O52": [5.78, 8.94, 2.6], "O56": [1.8, 3.9, 10.46], "O57": [6.19, 3.42, 4.44], "O58": [2.0, 5.98, 1.44], "O59": [8.85, 3.93, 5.8], "O60": [3.98, 4.03, 0.55], "O61": [2.31, 9.85, 0.53], "O62": [8.79, 0.76, 4.43], "O64": [5.02, 7.0, 6.9], "O65": [8.62, 0.44, 9.63], "O68": [7.32, 1.35, 2.07], "O71": [0.75, 4.12, 2.54], "O73": [6.18, 4.41, 6.77], "O74": [6.33, 0.15, 4.18], "O75": [3.37, 4.15, 3.2], "O77": [5.59, 6.49, 12.38], "O78": [8.58, 10.16, 6.48], "O79": [2.85, 0.53, 7.11], "O80": [3.67, 1.86, 9.97], "O81": [7.84, 7.01, 2.5], "O82": [2.51, 2.12, 2.03], "O85": [2.63, 5.79, 7.65], "O86": [9.73, 7.55, 5.79], "O87": [6.88, 4.49, 1.56], "O88": [3.86, 4.45, 5.81], "O89": [6.31, 8.71, 10.55], "O92": [6.99, 8.37, 5.04], "O94": [1.59, 8.49, 7.03], "O95": [3.22, 8.34, 2.2], "O97": [8.56, 3.33, 3.32], "O98": [6.33, 2.68, 9.98], "O100": [7.12, 8.38, 8.02], "O101": [10.35, 4.34, 8.51], "O103": [0.89, 4.63, 5.57], "O104": [5.26, 2.08, 7.2], "O105": [2.28, 3.11, 7.92], "O107": [4.61, 4.29, 8.61], "I110": [3.76, 7.21, -0.9]}}, {"charge": "−1", "unpaired_electrons": 0, "carriers": "some trapped elsewhere in the film", "lowest_of_the_charges_tried_at_fermi_levels": "unknown, as one charge has no reliable energy", "bonds_of_the_added_I": "Al at 2.58, Al at 2.59, Al at 2.79, Al at 2.98 Å", "shortest_new_or_shortened_unbridged_contacts_between_the_films_cations": ["Al27–Al32 at 2.60 Å"], "trapped_pairs": [{"what": "a pair of electrons", "mainly_on": [{"atom": "Al32", "share": 0.32, "from_the_added_atom_angstrom": 4.5, "bonds": "O at 1.81, O at 1.83, O at 1.84, Al at 2.60 Å"}, {"atom": "Al27", "share": 0.28, "from_the_added_atom_angstrom": 2.8, "bonds": "O at 1.76, O at 1.83, O at 1.89, Al at 2.60, I at 2.79 Å"}, {"atom": "O94", "share": 0.1, "from_the_added_atom_angstrom": 4.5, "bonds": "Al at 1.76, Al at 1.84, Al at 1.88 Å"}]}], "other_minima": [{"uncorrected_energy_over_this_in_hse06_ev": 0.64, "unpaired_electrons": 0}], "unpaired_electrons_tried_in_either_method": [0, 2], "starts": {"HSE06": 2, "r²SCAN": 18}, "largest_force_ev_per_angstrom": 0.045, "relaxed_positions_of_atoms_that_moved_over_0.15_angstrom": {"Al1": [6.76, 3.4, 2.86], "Al3": [2.36, 4.13, 1.64], "Al5": [-0.41, 8.74, 6.49], "Al8": [5.96, 0.08, 2.37], "Al10": [7.99, 2.07, 9.68], "Al13": [0.45, 6.42, 5.25], "Al15": [5.41, 5.16, 0.72], "Al16": [1.52, 4.62, 7.25], "Al19": [1.85, 7.63, 0.8], "Al20": [8.56, 7.21, 4.03], "Al22": [6.15, 7.18, 3.43], "Al25": [1.54, 1.58, 7.7], "Al27": [1.99, 7.56, 7.97], "Al30": [8.67, 1.5, 2.85], "Al31": [10.06, 3.83, 4.33], "Al32": [2.39, 9.65, 6.48], "Al33": [5.72, 10.2, 9.87], "Al34": [1.02, 1.59, 2.71], "Al35": [4.92, 8.12, 1.32], "Al37": [9.39, 3.38, 7.35], "Al38": [4.46, 5.45, 7.25], "Al42": [10.08, 0.76, 5.65], "Al44": [6.12, 3.37, 8.27], "O45": [9.88, 5.81, 3.93], "O46": [7.91, 2.96, 8.15], "O47": [0.71, 10.07, 5.89], "O48": [9.61, 9.09, 8.47], "O50": [7.2, 6.03, 4.51], "O52": [5.7, 8.93, 2.61], "O53": [8.87, 9.03, 3.54], "O59": [8.81, 3.93, 5.78], "O61": [2.32, 9.87, 0.53], "O64": [5.03, 7.03, 6.94], "O68": [7.45, 0.88, 1.84], "O71": [0.75, 4.03, 2.55], "O73": [6.18, 4.52, 6.86], "O74": [6.32, 0.19, 4.16], "O76": [10.34, 1.84, 7.13], "O77": [5.51, 6.5, 12.42], "O78": [8.55, 10.13, 6.42], "O79": [2.89, 0.58, 7.12], "O80": [3.71, 1.87, 9.95], "O81": [7.75, 7.02, 2.42], "O82": [2.53, 2.12, 2.04], "O85": [2.65, 5.87, 7.69], "O86": [9.43, 7.55, 5.53], "O88": [3.83, 4.49, 5.84], "O89": [6.33, 8.73, 10.57], "O92": [6.83, 8.39, 4.97], "O94": [0.64, 7.24, 6.88], "O95": [3.15, 8.35, 2.23], "O97": [8.49, 3.19, 3.27], "O99": [4.19, 10.22, 9.0], "O101": [10.36, 4.38, 8.51], "O103": [0.82, 4.68, 5.64], "O104": [5.28, 2.14, 7.23], "O105": [2.27, 3.15, 7.92], "O107": [4.6, 4.31, 8.65], "I110": [3.81, 7.15, -0.81]}}]}